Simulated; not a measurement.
{"film": "amorphous In–Ga oxide (In:Ga = 1:1)", "defect": "one added H", "method": "Plane-wave PAW DFT in VASP 6.6.1, with the potentials In_d, Ga_d_GW, Zn, O and H, at 450 eV, in a periodic amorphous cell of about 72 metal atoms, made self-consistent at the one k-point (¼, ¼, ¼). Each run begins with a rough one in PBEsol, which in a charged cell gives a BRMIX warning, as it starts from neutral atoms. Every run is a single point at a structure that r²SCAN relaxed in our DFT code, in a cell that a learned potential had quenched. A defect's structure is a minimum from a search about one site. It needn't be the lowest there, nor its charge the stable one. The cell has one defect for about 100 O, and a uniform background cancels any charge. Its O are matched to the perfect film's by the least movement, which also names any vacant site, and a distance from the defect is from the nearest of that site and its H. r²SCAN and LAK are meta-GGAs, and HSE06 is a screened hybrid. A shift is a core electron's binding energy, as XPS sees it, less its element's mean in the perfect cell. An initial-state shift has no hole, and is that of the depth of r²SCAN's 1s level, for the metals too. A shift with the hole comes from the cost in total energy of taking an electron from one atom's O 1s, In 3d, Ga 2p or Zn 2p shell and out of the cell, while the valence electrons relax, without spin, and the atoms and the other core electrons are held. That cost less the 1s level's depth is set against its mean over eight O, or two atoms of that metal, drawn at random from the perfect cell, and the difference is added to the initial-state shift. A defect's cell is aligned with the perfect one on the levels of the half of the atoms that lie furthest from the defect. The atoms described are any hydroxyl's O, the nearest metal to any H on metal and, where electrons are trapped, the nearby metal or pair of metals whose spheres gain most s electrons in r²SCAN. Beside an H, those must also match the metals that hold the electrons in our DFT code. If that leaves no O or no metal, the most changed one is added, which is that within 4 Å whose 1s level the defect moves most, up or down. In, Ga and Zn count as bonded to O within 2.65, 2.35 and 2.5 Å, and to H within 2.45, 2.2 and 2.25, and H to O within 1.3.", "film's_making": "The film is modelled by 8 cubic, periodic and stoichiometric cells of 180 atoms, with no surface and no hydrogen of their own. A learned potential cooled each from a melt, at 10 K/ps from 1,900 to 700 K, at no pressure. r²SCAN relaxed the cells to zero pressure, though a cube keeps a shear stress of about 1 GPa, and aged them: it put a vacancy (neutral, and +2) or a proton at each O, or a hydride beside each metal atom, relaxed, undid that and relaxed again, and kept any form that was over 0.04 eV lower with no O–O or metal–metal bond. A wider search can still find lower ones. A sputtered or ALD film isn't made so, and its structure may differ.", "known_errors": "An initial-state shift can have the wrong sign beside a defect: in our first 450 or so defects, r²SCAN's hole added 0.4 to 1.0 eV at a hydroxyl, and took 0.3 to 1.0 eV from a metal with trapped electrons, 0.2 ± 0.1 from a hydride's metal and 0.1 ± 0.2 from an O beside a vacancy. Beside a charged defect that was alone, with no free carriers, the shifts would be roughly 0.2 eV higher for each positive charge and lower for each negative one, which can be 100% of them, and that isn't added. The few drawn atoms leave the zero of the shifts with a hole unsure by about 0.04 eV, or 8% of a shift of 0.5 eV. In five defects' cells, a cutoff of 600 eV or four k-points moved r²SCAN's shifts by at most 0.01 eV, or 2% of their mean size. Between gases, such shifts were within about 5% of those of PySCF with all electrons, though each metal had only two or three gases. No larger cell was tried, and no second code has repeated a film.", "lab_check": "Against hydroxyls' measured O 1s shifts in eight crystalline hydroxides and oxyhydroxides, r²SCAN's were 14% (0.16 eV) off on average, mostly too small, which passes our bar of 25%. LAK's and HSE06's were 12% off. In amorphous InGaZnO₄, ZnGa₂O₄ and ZnAl₂O₄, seven separations of O 1s from a metal's line, less the same in that metal's own oxide, were 92% (0.23 eV) off in r²SCAN, which misses that bar, though the sources themselves scatter by 0.1 to 0.3 eV. The shifts of metal–metal bonds in GaSe and InSe had the right sign and were 33% too small, but are too few for a test. No shift at a vacancy or a hydride was checked.", "series": "XPS shifts: added H atoms in amorphous In–Ga oxide (In:Ga = 1:1)", "cell": {"name": "cell 4, site 131", "atoms_with_no_defect": "In36 Ga36 O108", "side_Å": 13.31, "film's_density_g/cm³": 6.02}, "charge": "+1", "hydrogen_is": "a hydroxyl", "atoms_within_4_Å_of_the_defect_or_described_below,_by_their_numbers_in_this_cell,_xyz_in_Å": "H 180: 0.00 0.00 0.00; O 151: -0.62 -0.35 0.67; O 149: 1.25 0.52 -1.32; O 161: -1.46 -0.13 -2.21; In 9: -2.25 -1.27 -0.64; In 7: 0.90 -1.46 2.04; O 131: 2.34 -0.07 1.42; Ga 51: 2.57 0.99 -0.06; In 27: -0.30 1.71 -2.16; In 16: -1.99 1.04 1.80; O 140: -0.40 2.43 2.22; O 135: -0.43 3.23 -0.64; O 148: -0.19 -2.78 -1.86; Ga 62: 2.09 -0.53 -2.60; O 141: 1.01 -3.19 0.80; Ga 46: 0.63 3.26 0.91; O 144: -2.85 2.06 0.14; O 114: 2.54 -1.99 -1.55; O 127: 2.27 2.75 0.35; O 86: -3.47 -0.41 0.84; Ga 47: 1.34 -3.27 -0.97; O 146: -2.15 -3.16 0.26; O 130: -0.76 -2.36 2.96; O 75: -1.30 0.30 3.68", "about_this_form": ["The film doesn't go back once this defect is undone, so its changes include a lasting rearrangement."], "atoms": [{"line": "O 1s of atom 151", "is": "a hydroxyl's O", "neighbours_(and_how_many_O_each_metal_has)": "In at 2.26 Å (6 O), In at 2.28 Å (5 O), In at 2.33 Å (6 O); H at 0.980 Å", "from_the_defect_Å": 0.98, "in_the_perfect_film": "In at 2.06 Å (5 O), In at 2.08 Å (6 O), In at 2.14 Å (6 O)", "moved_from_there_Å": 0.33, "initial-state_shift_in_r²SCAN_eV": 0.88, "of_which_the_change_from_the_perfect_film_eV": 1.35, "shift_with_the_hole_eV": {"r²SCAN": 1.39, "LAK": 1.54, "HSE06": 1.39}}, {"line": "In 3d of atom 9", "is": "the most changed metal within 4 Å", "neighbours": "O at 2.09, 2.10, 2.11, 2.28 and 2.36 Å; nearest metal Ga at 2.81 Å", "from_the_defect_Å": 2.66, "in_the_perfect_film": "O at 2.06, 2.09, 2.11, 2.19 and 2.37 Å; nearest metal Ga at 2.89 Å", "moved_from_there_Å": 0.65, "initial-state_shift_in_r²SCAN_eV": 0.44, "of_which_the_change_from_the_perfect_film_eV": 0.47, "shift_with_the_hole_eV": {"r²SCAN": 0.41, "LAK": 0.44, "HSE06": 0.4}}], "other_atoms_within_4_Å": {"columns": "the atom (and its neighbours), its distance from the defect in Å, its initial-state shift in r²SCAN, and the change in that from the perfect film, in eV", "rows": ["O 149 (InGa2) 1.89 0.42 0.37", "O 161 (In3Ga) 2.65 0.21 0.20", "In 7 (6 O) 2.66 -0.17 0.34", "O 131 (In2Ga) 2.73 0.01 0.15", "Ga 51 (4 O) 2.75 -0.07 0.07", "In 27 (5 O) 2.78 -0.27 0.21", "In 16 (6 O) 2.88 0.18 0.42", "O 140 (In3Ga, was In2Ga) 3.32 0.01 0.30", "O 135 (InGa2) 3.32 0.36 0.07", "O 148 (InGa2, was In2Ga2) 3.35 -0.34 -0.20", "Ga 62 (4 O) 3.38 0.55 0.25", "O 141 (In2Ga) 3.44 -0.56 0.07", "Ga 46 (4 O) 3.44 0.05 -0.02", "O 144 (In2Ga) 3.51 0.12 0.28", "O 114 (InGa2) 3.58 0.05 0.03", "O 127 (Ga3) 3.58 0.02 -0.13", "O 86 (In3Ga) 3.60 0.55 0.44", "Ga 47 (4 O) 3.67 -0.35 -0.12", "O 146 (InGa2) 3.83 -0.47 -0.03", "O 130 (In2Ga) 3.86 -0.68 0.03", "O 75 (In2Ga, was In2Ga2) 3.91 -0.04 -0.08"]}, "initial-state_shifts_in_r²SCAN_of_the_cell's_107_O_other_than_a_hydroxyl's": {"mean_change_from_the_perfect_film_of_the_14_within_4_Å_eV": 0.11, "greatest_eV": {"here": 1.18, "at_the_same_sites_in_the_perfect_film": 0.99}, "number_over_+0.8_eV": {"here": 3, "at_the_same_sites_in_the_perfect_film": 1}}, "rough_addition_to_the_shifts_beside_the_defect_if_it_were_alone,_with_no_background_or_free_carriers,_as_a_point_charge_in_the_film's_calculated_static_permittivity_eV": 0.19, "mean_seconds_for_one_hole_on_16_vCPUs,_with_the_last_two_starting_from_r²SCAN's_orbitals": {"the start in PBEsol": 294, "r²SCAN": 512, "LAK": 546, "HSE06": 3154}, "run_times": ["r²SCAN ground state, with core levels and field gradients, in VASP, 2 runs (180 to 181 atoms): 764 to 800 s each on 16 vCPUs (AMD EPYC, Intel Xeon).", "single points with a core hole in r²SCAN, then LAK, then HSE06, in VASP, 2 runs (181 atoms): 3,886 to 5,126 s each on 16 vCPUs (AMD EPYC, Intel Xeon).", "LAK ground state, with core levels and field gradients, in VASP (181 atoms): 729 s on 16 vCPUs (Intel Xeon).", "HSE06 ground state, with core levels and field gradients, in VASP (181 atoms): 3,042 s on 16 vCPUs (AMD EPYC)."]}